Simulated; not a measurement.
{"formula": "Er2S3", "space_group": "P2_1/m", "property": "relaxed structure and ground state", "method": {"name": "r²SCAN", "program": "VASP 6.6.1", "in_general": "The crystal is relaxed with density functional theory in VASP, a plane-wave PAW code, using r²SCAN, a meta-GGA functional, with spin. DFT starts from a learned potential's guess (PET-MAD or PET-OMat) where that lies near the starting structure, and from the starting structure too where the guess goes far. A few collinear magnetic orders are tried wherever a moment survives, and the relaxation keeps the starting symmetry unless such an order lowers it. All this is at 0 K, for perfectly ordered crystals, without zero-point energy, spin–orbit coupling, a Hubbard U or long-range dispersion forces. VASP gives the energies, forces and stresses, and our own optimiser moves the atoms and the cell, with the stress corrected for the finite cutoff.", "caveats": ["Holding 4f in the core leaves false steps in formation energy. Beyond La's own error against measurement, our sesquioxides in plain r²SCAN are bound too weakly by 0.4 eV for each Pr, 0.2 for Nd and 0.1 for Sm, Gd or Lu, and too strongly by 0.1 for Tb to Er and 0.25 for Tm.", "The steps are smaller in halides and alloys. The energy above competing phases mostly cancels these steps. A frozen 4f shell overstates the lanthanides' contraction. In our r²SCAN tests against measured cells, insulators' volumes were typically 2% too large with Pr or Nd and 1 to 2% too small with Dy to Tm, against 0.5% too large with Y, La or Lu.", "Our PAW files hold the 4f electrons of Er in the core, as those of a trivalent ion, so its 4f moments and levels are left out unless a method treats that shell by name."]}, "notes": ["Er is calculated as trivalent, with its 4f electrons held in the core, so their moment and levels are left out.", "Holding 4f in the core leaves false steps in formation energy. Beyond La's own error against measurement, our sesquioxides in plain r²SCAN are bound too weakly by 0.4 eV for each Pr, 0.2 for Nd and 0.1 for Sm, Gd or Lu, and too strongly by 0.1 for Tb to Er and 0.25 for Tm. The steps are smaller in halides and alloys. The energy above competing phases mostly cancels these steps. A frozen 4f shell overstates the lanthanides' contraction. In our r²SCAN tests against measured cells, insulators' volumes were typically 2% too large with Pr or Nd and 1 to 2% too small with Dy to Tm, against 0.5% too large with Y, La or Lu."], "values": {"volume_Å3_per_atom": 23.06, "density_g_per_cm3": 6.2, "band_gap_eV": 1.83, "least_direct_gap_eV": 1.83, "magnetic_order_without_4f_moments": "none"}, "structure": {"cell": {"a": 10.069, "b": 3.972, "c": 17.498, "beta": 98.62}, "sites": [["Er", "2e", 0.0127, 0.25, 0.1003], ["Er", "2e", 0.3115, 0.25, 0.4798], ["Er", "2e", 0.3122, 0.25, 0.7795], ["Er", "2e", 0.3759, 0.25, 0.0702], ["Er", "2e", 0.6702, 0.25, 0.7181], ["Er", "2e", 0.9513, 0.25, 0.3853], ["S", "2e", 0.133, 0.25, 0.9692], ["S", "2e", 0.1814, 0.25, 0.319], ["S", "2e", 0.2309, 0.25, 0.6277], ["S", "2e", 0.4479, 0.25, 0.9247], ["S", "2e", 0.4928, 0.25, 0.2321], ["S", "2e", 0.5485, 0.25, 0.5759], ["S", "2e", 0.7902, 0.25, 0.8678], ["S", "2e", 0.8624, 0.25, 0.2171], ["S", "2e", 0.8843, 0.25, 0.532]], "relaxed_in": "r²SCAN", "starting_structure": "a measured one from the Crystallography Open Database", "before_relaxation": {"space_group": "P2_1/m", "cell": {"a": 10.072, "b": 3.976, "c": 17.389, "beta": 98.66}, "sites": [["Er", "2e", 0.0132, 0.25, 0.1014], ["Er", "2e", 0.311, 0.25, 0.4794], ["Er", "2e", 0.313, 0.25, 0.7796], ["Er", "2e", 0.3755, 0.25, 0.07], ["Er", "2e", 0.6705, 0.25, 0.7188], ["Er", "2e", 0.9508, 0.25, 0.3849], ["S", "2e", 0.1331, 0.25, 0.9685], ["S", "2e", 0.1795, 0.25, 0.3171], ["S", "2e", 0.2321, 0.25, 0.6269], ["S", "2e", 0.4474, 0.25, 0.9244], ["S", "2e", 0.4925, 0.25, 0.2323], ["S", "2e", 0.5481, 0.25, 0.5762], ["S", "2e", 0.7892, 0.25, 0.8688], ["S", "2e", 0.863, 0.25, 0.2176], ["S", "2e", 0.8847, 0.25, 0.5335]]}}, "measured": ["Measured at an unlisted temperature: a = 10.072 Å, b = 3.976 Å, c = 17.389 Å and β = 98.66° (Journal of Alloys and Compounds 323, 91, 2001; COD 1526828). The relaxed volume is 0.5% larger. In the measured cell, the relaxed fractional coordinates put every atom within 0.04 Å of its measured place."], "notes_on_the_results": {"notes": ["Relaxed Er₂S₃: space group P2_1/m, 30 atoms in the primitive cell, 23.06 Å³ per atom, 6.20 g/cm³", "Neighbours: Er1 and Er3 have 6 S at 2.65 to 2.82 Å [ErS₆ octahedron, angles 77 to 108°]. Er2, Er4 and Er6 have 7 S at 2.66 to 2.95 Å. Er5 has 6 S at 2.60 to 2.80 Å [ErS₆ octahedron, angles 84 to 98°]. S1, S2 and S3 have 4 Er at 2.62 to 2.92 Å. S4 and S6 have 4 Er at 2.60 to 2.75 Å. S5 and S7 have 5 Er at 2.71 to 2.91 Å. S8 has 4 Er (2 at 2.66, 1 at 2.72 and 1 at 2.95 Å). S9 has 5 Er (1 at 2.75, 2 at 2.78 and 2 at 2.84 Å). The shortest Er–Er distance is 3.75 Å.", "Formation energy: −2.394 eV per atom, from hcp Er (space group P6_3/mmc; taken without spin, though weak 5d moments would lower it by about 20 meV per atom) and orthorhombic S₈ (space group Fddd).", "Magnetism: no moments survive from a start with parallel spins. Er's 4f moment is left out, since its 4f electrons are held in the core.", "Band gap (r²SCAN): 1.83 eV, direct, at Γ."]}, "run_times": {"this_calculation": ["The learned potential PET-OMat, first guess at the structure, which DFT may not use (30 atoms): 8 s on 4 vCPUs (Intel Xeon).", "VASP, r²SCAN single point (30 atoms, 8 k-points, spin-polarised, light settings): 10 min on 4 vCPUs (AMD EPYC).", "VASP, r²SCAN single point (30 atoms, 30 k-points): 4.4 min on 16 vCPUs (AMD EPYC).", "The learned potential PET-OMat, finite-difference Hessian to precondition DFT's relaxation (30 atoms): 10 s on 4 vCPUs (Intel Xeon).", "VASP, r²SCAN relaxation (30 atoms, 8 k-points, 3 steps): 7.3 min on 16 vCPUs (AMD EPYC).", "VASP, r²SCAN single point with band energies (30 atoms, 16 k-points, bands at 57 k-points): 17 min on 16 vCPUs (AMD EPYC).", "Together these used 8.4 vCPU-hours."]}}